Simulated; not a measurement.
{"formula": "RbLiIn2I8", "space_group": "P-3", "property": "Bader charges", "method": {"name": "r²SCAN+rVV10, with Bader's analysis of the density", "program": "our DFT code", "known_error": "In our tests on over 100 crystals, our DFT code's and VASP's mean charges of an element differed by 0.01 e in the median, and by about 0.3 e at most, in perchlorates, where our DFT code's match a calculation with all the electrons."}, "notes": ["A Bader charge is not an oxidation state: in a salt it's usually smaller, and in an alloy it also counts how the atoms share the space.", "Our own script averages the atoms' charges, and gives any maximum of the density on a bond between two like atoms of a non-metal or metalloid to those atoms.", "The values leave out spin–orbit coupling.", "The remaining notes are on the crystal's structure and ground state.", "The gap of a halide in r²SCAN+rVV10 is typically 25 to 35% too narrow, by our tests.", "With spin–orbit coupling a gap in r²SCAN+rVV10 is usually too narrow, so it needn't be nearer the real one than the gap without."], "values": {"mean_charges_e": {"Rb": 0.89, "Li": 0.91, "In": 1.14, "I": -0.51}, "mean_basin_volumes_Å3": {"Rb": 35.0, "Li": 4.1, "In": 21.7, "I": 51.0}}, "structure": {"cell": {"a": 7.376, "c": 10.416}, "sites": [["Rb", "1a", 0, 0, 0], ["Li", "1b", 0, 0, 0.5], ["In", "2d", "1/3", "2/3", 0.2567], ["I", "2d", "1/3", "2/3", -0.0052], ["I", "6g", 0.0225, 0.3328, 0.669]], "relaxed_in": "r²SCAN+rVV10", "starting_structure": "a calculated one from the Alexandria database"}, "ground_state": {"method": "r²SCAN+rVV10", "program": "our DFT code", "energy_above_hull_meV_per_atom": 8, "magnetic_order": "none"}, "run_times": {"this_property": ["Our DFT code, r²SCAN+rVV10 single point with Bader charges (12 atoms, 81 k-points): 32 s on 4 vCPUs (Intel Xeon)."]}}